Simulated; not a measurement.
{"formula": "LiTaO3", "space_group": "R3c", "property": "a dopant's or impurity's charge states, levels and formation energy", "of": {"defect": "Sn on Li's site"}, "series": ["Guests on Li's site in LiTaO3 (R3c)", "Sn on Li's site in different crystals"], "results": {"r²SCAN": {"method": {"name": "r²SCAN supercell at one k-point, searched from several starting structures in PBEsol, corrected for its size, and set against HSE06's band edges, with the energies of the states that are stable or nearly so from a larger supercell of 190 atoms", "program": "VASP 6.6.1 for the supercells and the alignment of the band edges, and our DFT code for the host's permittivities, gap in HSE06 and competing phases, with our own scripts for the search, the relaxations and the size correction", "known_error": "As it's run here, against 16 measured levels of s and p elements on a site (12 in Si or Ge), this method was 0.09 eV off on average, or 7% of the gap (34% at worst), where guessing mid-gap is 31% off. That passed our mark. It gave no value for 2 more. The tests of the method as it's run here weren't blind: the calculation, and our rules for which values count, were refined after results on those cases had been seen, though nothing was fitted to them. Formation energies were checked only for 8 interstitial 3d metals in Si, and were 0.43 eV (16%) from measured ones on average, and mostly too low.", "formation_energies": "They are VASP's, all lowered by 0.15 eV, which is our DFT code's difference from it on single points at a charge of +3, each with its own elements. That is because VASP's PAW files here are lighter."}, "values": {"host_band_gap_in_HSE06_eV": 5.44, "stable_charges": [3, 1], "further_charges_may_be_stable": true, "transition_levels": [{"charges": "+3/+1", "above_valence_band_eV": 4.06, "below_conduction_band_eV": 1.38}], "formation_energy_with_fermi_level_at_valence_band_top_eV": {"+3": -9.45, "+2": -4.98, "+1": -1.33}, "formation_energy_with_fermi_level_in_mid_gap_eV": -1.29, "growth_for_these_energies": {"favours_the_defect": "most", "chemical_potentials_from_elements_at_0_K_eV": {"Sn": 0.0, "Li": -2.39}, "in_equilibrium_with": ["elemental Sn", "solid SnTa₂O₆ from the Materials Project"]}, "capture_of_a_carrier": {"charge_before": 1, "captures": "hole", "zero_phonon_line_eV": 3.65, "relaxation_energy_eV": 1.27, "mean_phonon_energy_meV": 55, "huang_rhys_factor": 23.1, "classical_barrier_to_nonradiative_capture_eV": 1.12, "emission_peak_if_radiative_eV": 2.38, "emission_width_at_300_K_eV": 0.7}}, "bader_charges": {"method": "Bader's partition of r²SCAN's density in our DFT code, on VASP's structures and spins, in units of e. They are usually much smaller than formal charges.", "by_the_cell's_charge": {"+3": {"guest": 2.58, "atom_that_it_replaces": 0.91, "nearest_neighbours": [{"element": "O", "count": 6, "mean_charge": -1.33, "in_the_perfect_crystal": -1.32}]}, "+1": {"guest": 1.51, "atom_that_it_replaces": 0.91, "nearest_neighbours": [{"element": "O", "count": 6, "mean_charge": -1.32, "in_the_perfect_crystal": -1.32}]}}}, "second_code": {"method": "Our DFT code repeated the stable states in r²SCAN as single points on VASP's structures and spins, with its own PAW files and its own energies of the elements. It then searched each for a lower electronic state, with the spin free and the atoms held. The structures, the band edges, any change in a larger supercell and any hydrogen-like estimate are taken from the first calculation, so those aren't checked.", "levels_above_valence_band": {"(+3/+1)": {"VASP_eV": 4.06, "dft_eV": 4.09, "difference_as_percent_of_the_gap": 0.6}}, "formation_energy_from_the_elements_in_mid_gap": {"dft_eV": 1.09, "difference_as_percent": -12.3}, "search_by_charge": {"+3": "It found no state more than 0.05 eV lower.", "+1": "It found no state more than 0.05 eV lower."}}}, "HSE06": {"method": {"name": "HSE06 supercell at one k-point, with the atoms relaxed from where r²SCAN left them after a search in PBEsol, and corrected for its size, with r²SCAN's changes of energy in a larger supercell of 190 atoms", "program": "Our DFT code, after the semilocal runs in VASP 6.6.1, with our own scripts for the search, the relaxations and the size correction", "known_error": "As it's run here, against 18 measured levels of s and p elements on a site (13 in Si or Ge), this method was 0.08 eV off on average, or 9% of the gap (36% at worst), and mostly too high, where guessing mid-gap is 32% off. That passed our mark. The tests of the method as it's run here weren't blind: the calculation, and our rules for which values count, were refined after results on those cases had been seen, though nothing was fitted to them."}, "values": {"host_band_gap_eV": 5.43, "stable_charges": null, "transition_levels": [{"charges": "+3/+1", "above_valence_band_eV": 4.08, "below_conduction_band_eV": 1.35}, {"charges": "+1/0", "above_valence_band_eV": null, "below_conduction_band_eV": null}]}}, "DD-RSH-CAM": {"method": {"name": "DD-RSH-CAM supercell at one k-point, with the atoms relaxed from where r²SCAN left them after a search in PBEsol, and corrected for its size, with r²SCAN's changes of energy in a larger supercell of 190 atoms", "program": "Our DFT code, after the semilocal runs in VASP 6.6.1, with our own scripts for the search, the relaxations and the size correction", "known_error": "As it's run here, against 16 measured levels of s and p elements on a site (13 in Si or Ge), this method was 0.10 eV off on average, or 10% of the gap (42% at worst), and mostly too high, where guessing mid-gap is 31% off. That passed our mark. It gave no value for 2 more. The tests of the method as it's run here weren't blind: the calculation, and our rules for which values count, were refined after results on those cases had been seen, though nothing was fitted to them."}, "values": {"host_band_gap_eV": 6.54, "stable_charges": null, "transition_levels": [{"charges": "+3/+1", "above_valence_band_eV": 4.94, "below_conduction_band_eV": 1.61}, {"charges": "+1/0", "above_valence_band_eV": null, "below_conduction_band_eV": null}]}}}, "formation_energy_from_the_elements_in_mid_gap": {"about": "The guest comes from its element at 0 K, and any atom that it replaces returns to its own, so no compound limits their chemical potentials. The Fermi level is in the middle of HSE06's gap, and each method has its own lowest charge there. The elements have r²SCAN's structures and magnetic orders in each method, but for weak moments and moves worth under 0.05 eV, and any change that r²SCAN found in a larger supercell is added in each. Unless it's noted otherwise, the r²SCAN and rev-vdW-DF2 values are VASP's, shifted by our DFT code's difference from it on single points in r²SCAN. The HSE06 value comes from the same code and supercells as its levels, with no dispersion forces. The rev-vdW-DF2 value comes from single points in VASP on r²SCAN's structures and spins, at each charge within 0.5 eV of the lowest in r²SCAN. HSE06's and rev-vdW-DF2's formation energies haven't been checked against measurements.", "r²SCAN": {"program": "VASP, shifted towards our DFT code", "charge": 3, "energy_eV": 1.09}, "HSE06": {"program": "our DFT code", "charge": 3, "energy_eV": 1.1, "by_charge_with_fermi_level_at_valence_band_top_eV": {"+3": -7.04, "+1": 1.11}}, "rev-vdW-DF2": {"program": "VASP, shifted towards our DFT code", "charge": 3, "energy_eV": 1.38}, "agreement": {"on_the_sign": "they agree", "spread_eV": 0.29, "spread_as_percent_of_the_mean_size": 24}}, "explaining_quantities": {"about": "These are for the first supercell, and the charges that came out stable, except those whose energy is only an estimate. Each functional relaxes from the last one's structure, and stops once it's predicted to gain under 8 meV more (16 in r²SCAN, after its first step), so distances may be a few hundredths of an Å off its own minimum, or still the last one's. One k-point can split bonds that should be equal, by as much as 6% for a soft centre in a narrow gap, and so a splitting of that size doesn't show a real distortion. A guest's move off its site may be false too. Orbitals are Kohn–Sham ones at the supercell's one k-point, which misses the band edges, and count from that functional's own valence-band top with no correction for the cell's charge, so they aren't transition levels. The nearest atoms needn't all be bonded.", "host_band_edges_on_r²SCAN's_structure_with_the_mean_potentials_aligned": {"r²SCAN": {"valence_band_top_eV": 0.0, "conduction_band_bottom_eV": 4.33}, "HSE06": {"valence_band_top_eV": -0.72, "conduction_band_bottom_eV": 4.71}}, "host_static_permittivity_in_r²SCAN_principal_values": [34.2, 39.5, 39.5], "r²SCAN": {"moments_and_shares": "within VASP's atomic spheres", "nearest_atoms_of_the_replaced_atom_Å": {"O": [2.03, 2.03, 2.03, 2.27, 2.28, 2.28]}, "by_charge": {"+3": {"nearest_atoms_Å": {"O": [2.01, 2.02, 2.02, 2.13, 2.14, 2.14]}, "guest_off_its_site_Å": 0.05, "largest_move_of_a_host_atom_Å": 0.17, "the_cell's_moment_μB": 0, "highest_filled_orbital": {"eV": -0.07, "percent_on_the_guest": 0}, "lowest_empty_orbital": {"eV": 4.36, "percent_on_the_guest": 1}}, "+1": {"nearest_atoms_Å": {"O": [2.26, 2.28, 2.28, 2.47, 2.48, 2.48]}, "guest_off_its_site_Å": 0.33, "largest_move_of_a_host_atom_Å": 0.32, "the_cell's_moment_μB": 0, "highest_filled_orbital": {"eV": 2.47, "percent_on_the_guest": 42}, "lowest_empty_orbital": {"eV": 4.46, "percent_on_the_guest": 0}}}}, "HSE06": {"moments_and_shares": "Hirshfeld's and Voronoi's, in our DFT code", "nearest_atoms_of_the_replaced_atom_Å": {"O": [2.04, 2.04, 2.05, 2.28, 2.28, 2.29]}, "by_charge": {"+3": {"is_settled": false, "nearest_atoms_Å": {"O": [2.01, 2.01, 2.01, 2.12, 2.12, 2.12]}, "guest_off_its_site_Å": 0.08, "largest_move_of_a_host_atom_Å": 0.16, "the_cell's_moment_μB": 0, "highest_filled_orbital": {"eV": -0.1, "percent_on_the_guest": 0}, "lowest_empty_orbital": {"eV": 5.5, "percent_on_the_guest": 1}}, "+1": {"is_settled": false, "nearest_atoms_Å": {"O": [2.26, 2.28, 2.28, 2.47, 2.48, 2.48]}, "guest_off_its_site_Å": 0.31, "largest_move_of_a_host_atom_Å": 0.31, "the_cell's_moment_μB": 0, "highest_filled_orbital": {"eV": 2.79, "percent_on_the_guest": 38}, "lowest_empty_orbital": {"eV": 5.59, "percent_on_the_guest": 0}}}}, "DD-RSH-CAM": {"moments_and_shares": "Hirshfeld's and Voronoi's, in our DFT code", "nearest_atoms_of_the_replaced_atom_Å": {"O": [2.06, 2.06, 2.06, 2.28, 2.29, 2.3]}, "by_charge": {"+3": {"is_settled": false, "nearest_atoms_Å": {"O": [2.01, 2.01, 2.01, 2.11, 2.11, 2.11]}, "guest_off_its_site_Å": 0.1, "largest_move_of_a_host_atom_Å": 0.15, "the_cell's_moment_μB": 0, "highest_filled_orbital": {"eV": -0.08, "percent_on_the_guest": 0}, "lowest_empty_orbital": {"eV": 6.63, "percent_on_the_guest": 1}}, "+1": {"is_settled": false, "nearest_atoms_Å": {"O": [2.27, 2.28, 2.29, 2.46, 2.47, 2.47]}, "guest_off_its_site_Å": 0.3, "largest_move_of_a_host_atom_Å": 0.3, "the_cell's_moment_μB": 0, "highest_filled_orbital": {"eV": 3.18, "percent_on_the_guest": 40}, "lowest_empty_orbital": {"eV": 6.74, "percent_on_the_guest": 0}}}}}, "structure": {"host": {"relaxed_in": "r²SCAN", "relaxed_by": "our DFT code", "cell": {"a": 5.137, "c": 13.801}, "sites": [["Li", "6a", 0, 0, 0], ["Ta", "6a", 0, 0, 0.2171], ["O", "18b", 0.0471, 0.3436, 0.286]], "starting_structure": "a measured one from the Crystallography Open Database"}, "defect_in_r²SCAN": {"supercell_vectors_Å": [[5.137, -8.898, 0.0], [-5.137, -8.898, 0.0], [-5.137, -2.966, -9.201]], "the_16_nearest_atoms_from_the_guest_by_charge_Å": {"+3": [["O", -0.9, -1.64, -0.74], ["O", 1.87, 0.04, -0.74], ["O", -0.97, 1.61, -0.74], ["O", 0.59, -1.4, 1.5], ["O", 0.92, 1.22, 1.5], ["O", -1.51, 0.2, 1.5], ["Ta", 0.0, 0.0, 3.06], ["Ta", -0.02, -3.13, 0.62], ["Ta", 2.72, 1.55, 0.63], ["Ta", -2.71, 1.59, 0.63], ["O", -3.19, 0.06, -0.7], ["O", 1.55, -2.79, -0.69], ["O", 1.64, 2.74, -0.69], ["O", 1.01, -1.31, -3.0], ["O", -1.65, -0.21, -3.0], ["O", 0.64, 1.54, -3.0]], "+1": [["O", -1.07, -1.96, -0.36], ["O", 2.25, 0.07, -0.37], ["O", -1.18, 1.91, -0.37], ["O", 0.58, -1.46, 1.91], ["O", -1.56, 0.23, 1.91], ["O", 0.97, 1.24, 1.91], ["O", 1.0, -1.31, -2.56], ["O", -1.64, -0.21, -2.56], ["O", 0.63, 1.53, -2.57], ["O", 1.56, -2.77, -0.3], ["O", -3.18, 0.04, -0.31], ["O", 1.61, 2.74, -0.3], ["Ta", 2.68, 1.52, 1.02], ["Ta", -0.03, -3.09, 1.02], ["Ta", -2.67, 1.57, 1.03], ["Ta", 0.0, 0.0, 3.31]]}}}, "notes": {"on all the methods": ["Charges from +3 to +1 were calculated, in a supercell of 80 atoms whose images lie 10.3 Å apart. There, at one mean-value k-point, away from Γ, VASP relaxed 27 defect structures with PBEsol, and then, with r²SCAN, the best at each charge that the defect held. A relaxation stops, often at its first step in the second functional, once it is predicted to gain under 4 meV more in the first or 8 meV in the second (16 after its first step), and that gain is counted. One that runs out of steps may have up to 50 meV left. The size correction (after Kumagai and Oba) uses a static permittivity of 34 to 39 by axis. Of the structures in PBEsol, 12 began from random distortions, at charges of +3, +2 and +1. Where PBEsol left other forms near the best there, the lowest few were relaxed in r²SCAN too. Last, two in PBEsol began from the best structure of a nearby charge. That stage found no clearly lower state that is counted.", "Only the nearest neighbours are listed, so longer bonds may be left out.", "Every value leaves out spin–orbit coupling, which in r²SCAN narrows the host's gap by 0.12 eV (3%).", "The host was relaxed with its symmetry kept. On a coarser k-mesh that both codes took, VASP's gap with the supercell's PAW files differs from our DFT code's in HSE06 by −0.098 eV (−1.8%), and in DD-RSH-CAM by −0.198 eV (−3.0%). The conduction-band bottom is set by our DFT code's gap, so depths below it from VASP's cells would change by as much against VASP's own.", "DD-RSH-CAM's share of exact exchange comes from the electronic permittivity in r²SCAN, and wasn't made self-consistent. Fitted to the screening in the random-phase approximation on r²SCAN's bands, its inverse range is 1.42 Å⁻¹.", "The search can still miss a lower structure. In 91 settled defects of a random sample, twelve further random starting structures at each charge that they held lowered the least energy at some Fermi level by over 0.1 eV in 11, in r²SCAN's first supercell. The median of those falls was 0.4 eV (17% of the gap), and the largest 1.9 eV. Counting unstable charges too, 27 of 424 states fell by over 0.1 eV. This record's values include no such further random structures.", "To scale any error here, 0.1 eV is 1.8% of this crystal's gap in HSE06. The tests and other runs of ours that the methods' notes cite mostly used earlier builds of the programs."], "on r²SCAN": ["Aligned by the mean electrostatic potential, HSE06's valence-band top lies 0.72 eV below r²SCAN's, and its conduction-band bottom 0.38 eV above r²SCAN's, whose gap is 4.33 eV with the supercell's settings. Unless it is said below, a deep level stays put while those edges move, so its depth changes by that edge's shift.", "With r²SCAN, VASP also relaxed the states that are stable or nearly so in a larger supercell, of 190 atoms whose images lie 13.7 Å apart, and corrected them likewise. That changed their energies by +0.08 eV at +3, +0.06 eV at +2 and −0.02 eV at +1. The results include those changes, while the structures and the relaxation that follows a capture are the first cell's. Any other charge takes the change of the nearest one that was repeated. Counting from the valence-band top, the first cell alone gave (+3/+1) at 4.11 eV; (+1/0) not settled.", "The level (+3/+1) takes more than one electron at once (negative U), and there the charge +2 lies 0.41 eV higher. It isn't known whether the defect can turn negative.", "At a charge of +3, it has 6 O at 2.01 to 2.14 Å, where Li had 6 O at 2.04 to 2.28 Å. At a charge of +1, it has 6 O at 2.26 to 2.48 Å, where Li had 6 O at 2.04 to 2.28 Å, and lies 0.3 Å off the site.", "At a charge of +1 the defect can capture a hole from the valence-band top, which frees 3.65 eV. The atoms then move, by 2.9 amu^½ Å in mass-weighted distance, and give 1.27 eV to phonons, so the emission peaks at 2.38 eV. Of that relaxation, 0.40 eV is the correction for the cell's size, mostly for the ions' polarisation beyond it. The motion and its forces are only those within the cell. By the forces that set off that motion, the phonons' mean energy is 55 meV, and so the Huang–Rhys factor is 23. That makes the band 0.62 eV wide at half its height in the cold, and 0.70 eV at 300 K. The two states' parabolas cross 1.1 eV up, which is the classical barrier to capture without light. Any error in HSE06's gap passes into these energies. This capture is at the level (+2/+1), 3.65 eV above the valence-band top and 1.79 eV below the conduction-band bottom. That isn't among the levels above, since the state at a charge of +2 misses being stable by 0.41 eV where it comes nearest. In that state, with one unpaired electron and 42% of the atoms' spin on one Sn, it has 6 O at 2.14 to 2.27 Å, where Li had 6 O at 2.04 to 2.28 Å. Stiff modes rule the phonons' mean energy, so the Huang–Rhys factor is a lower bound. The hole is taken from its band's edge, though by this method it first traps itself in this crystal, by 0.79 eV, which would lower the zero-phonon line by as much. In our tests of an earlier version of this method in GaN, emission peaks were 0.15 to 0.9 eV too low, or 4 to 26% of its gap.", "These further numbers aren't settled. With a calculated band mass of 1.6 free-electron masses, a hydrogen-like model would bind the electron at a charge of 0 by roughly 0.016 eV.", "No charge more negative than +1 was calculated. The defect may rearrange again to take more carriers, so which of those are stable isn't known.", "These numbers aren't settled, and are only for information. With the Fermi level at the valence-band top, the formation energy came out at 4.09 eV or less at a charge of 0. A bound isn't a run's energy, but that of the next charge with a weakly bound carrier added.", "O₂ is taken as no richer than at 1000 K and 1 bar, and all else is at 0 K. With the Fermi level less than 3.15 eV above the valence-band top its energy is below zero, so it would form until it had pushed the Fermi level back.", "In such a compound of Ta, HSE06's gap may be too wide as well as too narrow, and the levels' depths err with it. The edges' error also passes into the formation energies of charged states, and of those with a shallow or localised carrier.", "The chemical potentials rest on energies at 0 K in r²SCAN, by our DFT code, of the elements, the host and any competing phases, each relaxed within its symmetry and searched for lower magnetic states in small cells. Those phases were picked from lists of known and predicted crystals by earlier calculations and learned potentials' estimates, so one may have been missed. Unmeasured cells that seem to be only the host with a little of the guest weren't counted."], "on HSE06": ["Our DFT code then relaxed the perfect cell and three of the defect's structures in HSE06, on the same lattice. The perfect cell's atoms moved by up to 0.02 Å, which gained 0.08 eV, and the defect's structures were given the same moves beforehand. The valence-band top and the gap of 5.43 eV are HSE06's by our DFT code for the crystal's own cell, whose atoms were relaxed likewise, but on a k-mesh and with its symmetry kept. That narrowed the gap by 0.01 eV.", "The study in r²SCAN has these doubts. No charge more negative than +1 was calculated. The defect may rearrange again to take more carriers, so which of those are stable isn't known. The hybrid started only from its structures, so a level beside a charge of 0 isn't settled here either.", "At each structure's end our DFT code searched for a lower electronic state, with the net spin free. The atoms were held in that search, so it can miss a state that is lower only once they have moved. For the states that count it found none more than 0.03 eV lower.", "With r²SCAN, VASP also relaxed the states that are stable or nearly so in a larger supercell, of 190 atoms whose images lie 13.7 Å apart, and corrected them likewise. That changed their energies by +0.08 eV at +3, +0.06 eV at +2 and −0.02 eV at +1. HSE06 wasn't run in that cell, and its energies at those charges are given the same changes. Any other charge takes the change of the nearest one that was repeated.", "As the Fermi level rises through the gap, the defect's charge seems to go from +3 to +1, then 0. (+3/+1) lies 4.08 eV above the valence-band top and 1.35 eV below the conduction-band bottom. It takes more than one electron at once (negative U), and there the charge +2 lies 0.47 eV higher. (+1/0) isn't settled: at a charge of 0, its electron might trap itself in so polar a crystal, and no distortion that would trap it was calculated. It isn't known whether the defect can turn negative.", "Counting from the valence-band top, the study from r²SCAN's energies, in HSE06's gap of 5.44 eV on r²SCAN's structure, has (+3/+1) at 4.06 eV; (+1/0) not settled. Not all of that study's levels are settled.", "At a charge of +3, it has 6 O at 2.01 to 2.12 Å, where Li had 6 O at 2.05 to 2.29 Å. At a charge of +1, it has 6 O at 2.26 to 2.48 Å, where Li had 6 O at 2.05 to 2.29 Å, and lies 0.3 Å off the site.", "The defect's own relaxation in HSE06 gained 0.04 eV at +3, 0.03 eV at +2 and 0.02 eV at +1.", "The following capture's numbers are only for information, and aren't settled, since one of its two states isn't counted as stable. At a charge of +1 the defect can capture a hole from the valence-band top, which frees 3.61 eV. The atoms then move, by 3.0 amu^½ Å in mass-weighted distance, and give 1.34 eV to phonons, so the emission peaks at 2.27 eV. Of that relaxation, 0.41 eV is the correction for the cell's size, mostly for the ions' polarisation beyond it. The motion and its forces are only those within the cell. By the forces that set off that motion, the phonons' mean energy is 56 meV, and so the Huang–Rhys factor is 24. That makes the band 0.64 eV wide at half its height in the cold, and 0.72 eV at 300 K. The two states' parabolas cross 0.97 eV up, which is the classical barrier to capture without light. Any error in HSE06's gap passes into these energies. This capture is at the level (+2/+1), 3.61 eV above the valence-band top and 1.82 eV below the conduction-band bottom. That isn't among the levels above, since the state at a charge of +2 misses being stable by 0.47 eV where it comes nearest. In that state, with one unpaired electron and 39% of the atoms' spin on one Sn, it has 6 O at 2.15 to 2.25 Å, where Li had 6 O at 2.05 to 2.29 Å.", "In such a compound of Ta, HSE06's gap may be too wide as well as too narrow, and the levels' depths err with it."], "on DD-RSH-CAM": ["Our DFT code then relaxed the perfect cell and three of the defect's structures in DD-RSH-CAM, on the same lattice. The perfect cell's atoms moved by up to 0.04 Å, which gained 0.30 eV, and the defect's structures were given the same moves beforehand. The valence-band top and the gap of 6.54 eV are DD-RSH-CAM's by our DFT code for the crystal's own cell, whose atoms were relaxed likewise, but on a k-mesh and with its symmetry kept. That narrowed the gap by 0.01 eV. DD-RSH-CAM's share of exact exchange falls from 100% at short range to 22% at long range, which is the inverse of the crystal's electronic permittivity, and is half way between at 0.3 Å. Where a band edge is made of d levels whose shell isn't full, DD-RSH-CAM's gap can be far too wide: by 1 to 3 eV in the monoxides from MnO to NiO (Liu et al., 2020, J. Phys.: Condens. Matter 32, 015502). In our tests it is 0.7 eV too wide in TiO₂, whose shell is empty, and in LiCoO₂, whose cobalt has no moment, it is 6.5 eV where HSE06 gives 4.2.", "The study in r²SCAN has these doubts. No charge more negative than +1 was calculated. The defect may rearrange again to take more carriers, so which of those are stable isn't known. The hybrid started only from its structures, so a level beside a charge of 0 isn't settled here either.", "At each structure's end our DFT code searched for a lower electronic state, with the net spin free. The atoms were held in that search, so it can miss a state that is lower only once they have moved. For the states that count it found none more than 0.03 eV lower.", "With r²SCAN, VASP also relaxed the states that are stable or nearly so in a larger supercell, of 190 atoms whose images lie 13.7 Å apart, and corrected them likewise. That changed their energies by +0.08 eV at +3, +0.06 eV at +2 and −0.02 eV at +1. DD-RSH-CAM wasn't run in that cell, and its energies at those charges are given the same changes. Any other charge takes the change of the nearest one that was repeated.", "As the Fermi level rises through the gap, the defect's charge seems to go from +3 to +1, then 0. (+3/+1) lies 4.94 eV above the valence-band top and 1.61 eV below the conduction-band bottom. It takes more than one electron at once (negative U), and there the charge +2 lies 0.50 eV higher. (+1/0) isn't settled: at a charge of 0, its electron might trap itself in so polar a crystal, and no distortion that would trap it was calculated. It isn't known whether the defect can turn negative.", "Counting from the valence-band top, the study from r²SCAN's energies, in HSE06's gap of 5.4 eV, has (+3/+1) at 4.06 eV; (+1/0) not settled. That puts (+3/+1) 1.38 eV below HSE06's conduction-band bottom. Not all of that study's levels are settled.", "At a charge of +3, it has 6 O at 2.01 to 2.11 Å, where Li had 6 O at 2.06 to 2.29 Å. At a charge of +1, it has 6 O at 2.27 to 2.47 Å, where Li had 6 O at 2.06 to 2.29 Å, and lies 0.3 Å off the site.", "The defect's own relaxation in DD-RSH-CAM gained 0.12 eV at +3, 0.07 eV at +2 and 0.05 eV at +1."]}, "run_times": ["HSE06 single point, with a search for lower states, in our DFT code, 2 runs (80 atoms): 370 to 482 s each on 8 vCPUs (AMD EPYC).", "HSE06 relaxation, with a search for lower states, in our DFT code, 4 runs (80 atoms): 239 to 695 s each on 8 vCPUs (AMD EPYC, Intel Xeon).", "HSE06 band edges of the host in our DFT code (10 atoms): 16 s on 16 vCPUs (AMD EPYC).", "HSE06 relaxation of the host's own cell in our DFT code (10 atoms): 72 s on 8 vCPUs (Intel Xeon).", "HSE06 band edges of the host in our DFT code (10 atoms): 183 s on 8 vCPUs (Intel Xeon).", "DD-RSH-CAM single point, with a search for lower states, in our DFT code (80 atoms): 613 s on 8 vCPUs (AMD EPYC).", "DD-RSH-CAM relaxation, with a search for lower states, in our DFT code, 4 runs (80 atoms): 610 to 2,143 s each on 8 vCPUs (AMD EPYC, Intel Xeon).", "DD-RSH-CAM band edges of the host in our DFT code (10 atoms): 32 s on 16 vCPUs (AMD EPYC).", "DD-RSH-CAM relaxation of the host's own cell in our DFT code (10 atoms): 115 s on 8 vCPUs (AMD EPYC).", "DD-RSH-CAM band edges of the host in our DFT code (10 atoms): 120 s on 8 vCPUs (AMD EPYC).", "HSE06 single point of a reference in our DFT code, 2 runs (1 to 2 atoms): 10 to 22 s each on 8 vCPUs (AMD EPYC).", "r²SCAN single point, with a search for lower states, in our DFT code, 3 runs (80 atoms): 76 to 147 s each on 8 vCPUs (Intel Xeon).", "r²SCAN single point of a reference in our DFT code, 2 runs (1 to 2 atoms): 3 s each on 8 vCPUs (AMD EPYC)."]}